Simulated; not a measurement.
{"material": "GaN with B on 4.17% of the cation sites, as a (0001) film at +3% biaxial strain", "series": ["GaN with 2 B on cation sites, in a cell of 48 formula units, as a film: the strain changes", "GaN with n B on cation sites, in a cell of 48 formula units, as a film at +3% strain: the number n changes"], "method": "Plane-wave PAW DFT in our DFT code, with static nuclei, in a neutral periodic cell of 48 formula units, Ga46B2N48. Structures were searched with the learned potential PET-MAD, which also proposed the steps, and relaxed on r²SCAN+rVV10's forces at the k-point (¼, ¼, ¼). Values in r²SCAN, PBEsol and LDA are each relaxed again in that functional, on its own lattice, and HSE06's are single points on the r²SCAN+rVV10 structures. Energies, gaps and charges are taken on four k-points that include Γ, after a search for lower electronic states, which also tries spin in the main method, and in the others if the gap is narrow. A gap is between the last filled and the first empty level there, a defect's included. The smooth cutoff is centred at 570 eV, or 510 eV in HSE06. The film is a bulk cell with no surfaces, whose plane is held at this strain from the same composition's stress-free wurtzite phase (positive is tensile). Its height is free. The cations are in one fixed quasi-random arrangement. Coordinations are Hoppe's effective ones, with their weighted bond lengths. The dopants' and vacancies' sites aren't searched again in the reversed state, so it can differ in energy. Uniform reversal is a climbing elastic band on which the columns of atoms along c are held in step. The atoms are otherwise free. A barrier is its top over the starting state. That top wasn't tested for a second unstable direction, so a lower way may lie beside it. The polarisation is half the charge that a reversal moves along c, by Berry phases. Those phases, and the images' and the reversed state's energies, are at (¼, ¼, ¼). The steepest slope is the field along c at which the band's own path would run downhill throughout. Nothing is relaxed in a field, so it only estimates the intrinsic coercive field. Real films switch by nuclei and moving walls, at lower fields. The free path holds no atoms, and its barrier depends on the cell's size. It was searched with PET-MAD, on which its way between the saddles rests. The other methods have only the saddle that is highest in the main one.", "known_errors": ["The checks against measurements give mean differences, for r²SCAN+rVV10 unless another method is named. Our marks were set beforehand. A value's is in brackets, and changes between compositions or stresses have to be within 50% of their size, with 80% going the right way.", "The polarisation, against the remanent one of AlScN, AlBN, AlYN, AlGdN, GaScN and ZnMgO films: 7% off on 15 values (mark 10%); the changes are 37% off; 6 of 6 go the right way. This met our marks.", "The steepest slope of a uniform reversal's energy against its polarisation, in stress-free cells, against alloy films' coercive fields: 4.0 times as large on 9 values (mark 50%). This missed our marks. In clamped AlScN it's 6 times. Films switch by nuclei and moving walls.", "That slope's relative changes, against those of coercive fields: the changes are 39% off; 12 of 14 go the right way. This met our marks.", "Barriers have no measured values. Other dopants weren't checked, nor the effects of vacancies.", "VASP's r²SCAN+rVV10 differs by 1% on 6 barriers (of 228 meV per formula unit on average).", "In undoped crystals, on 24 barriers (of 409 meV per formula unit on average), the differences from the RPA are 3% for r²SCAN+rVV10, 4% for r²SCAN, 8% for PBEsol, 4% for LDA and 2% for HSE06.", "The free path is searched twice, the second time harder, and the lower sound one is kept. ", "Our DFT code warns that the Berry phases' mesh is coarse, but 2×2×4 k-points changed 7 polarisations by 0.2% at most.", "Another quasi-random arrangement of the dopants changed 12 uniform barriers by 4% on average, and 19 meV per formula unit at most."], "starting_state": {"r²SCAN+rVV10": {"a_A": 3.245, "c_A": 5.06, "c_over_a": 1.559, "mean_u": 0.3832, "least_and_most_buckling_of_a_column_A": [0.56, 0.75], "volume_per_cation_site_A3": 23.08, "by_element": {"Ga": {"coordination": 4.0, "bond_A": 1.971, "bader_charge_e": 1.65}, "B": {"coordination": 4.0, "bond_A": 1.681, "bader_charge_e": 2.17}, "N": {"coordination": 3.8, "bond_A": 1.945, "bader_charge_e": -1.68}}, "mean_stress_in_the_plane_GPa": 12.3}, "gap_eV": {"r²SCAN+rVV10": 2.1, "HSE06": 2.98}}, "uniform_reversal": {"by the layered hexagonal structure": {"motion": "Each buckled layer flattens, and buckles the other way.", "barrier_meV_per_formula_unit": {"r²SCAN+rVV10": 419.2, "r²SCAN": 418.6, "PBEsol": 402.8, "LDA": 421.9, "HSE06": 423.4}, "polarisation_uC_per_cm2": {"r²SCAN+rVV10": 125.8, "r²SCAN": 125.5, "PBEsol": 125.5, "LDA": 127.9}, "steepest_slope_as_a_field_there_and_back_MV_per_cm": {"r²SCAN+rVV10": [35.9, 36.0], "r²SCAN": [35.8, 35.9], "PBEsol": [34.5, 34.7], "LDA": [36.4, 36.6]}, "reversed_state's_energy_meV_per_formula_unit": {"r²SCAN+rVV10": 0.0, "r²SCAN": 0.0, "PBEsol": 0.0, "LDA": 0.0}, "r²SCAN+rVV10": {"anions'_mean_travel_against_the_cations_A": 1.182, "effective_charge_of_an_anion_over_that_travel_e": -3.07, "images": {"charge_switched_uC_per_cm2": [0.0, 4.7, 14.4, 32.0, 58.0, 89.8, 125.8, 161.8, 194.2, 221.3, 239.8, 248.6, 251.6], "energy_meV_per_formula_unit": [0.0, 10.0, 45.4, 129.3, 258.4, 373.7, 420.0, 373.6, 255.6, 120.3, 34.2, 5.1, 0.0], "largest_force_left_eV_per_A": 0.03}}, "top": {"r²SCAN+rVV10": {"a_A": 3.245, "c_A": 4.861, "c_over_a": 1.498, "mean_u": 0.5, "least_and_most_buckling_of_a_column_A": [0.0, 0.0], "volume_per_cation_site_A3": 22.17, "by_element": {"Ga": {"coordination": 3.4, "bond_A": 1.913, "bader_charge_e": 1.7}, "B": {"coordination": 3.0, "bond_A": 1.518, "bader_charge_e": 2.26}, "N": {"coordination": 3.1, "bond_A": 1.863, "bader_charge_e": -1.72}}, "mean_stress_in_the_plane_GPa": -0.9}, "gap_eV": {"r²SCAN+rVV10": 2.13, "HSE06": 2.97}}}}, "lowest_free_path_found": {"search": "PET-MAD relaxed 10 paths, towards 1 reversed state. The one that was kept, by its r²SCAN+rVV10 top, began as the route by the layered hexagonal structure, taken by single columns. It has 22 high summits in PET-MAD, of which r²SCAN+rVV10 refined 1.", "barrier_meV_per_formula_unit": {"r²SCAN+rVV10": 100.5, "r²SCAN": 95.5, "PBEsol": 93.9, "LDA": 100.6, "HSE06": 93.4}, "r²SCAN+rVV10": {"barrier_eV_per_cell": 4.82, "barrier_over_the_lowest_uniform_one": 0.24, "columns_at_the_top": {"under a fifth of the way": 15, "on their way": 1, "over four fifths of the way": 8}}, "top": {"r²SCAN+rVV10": {"a_A": 3.245, "c_A": 5.129, "c_over_a": 1.58, "mean_u": 0.4644, "least_and_most_buckling_of_a_column_A": [-0.78, 0.78], "volume_per_cation_site_A3": 23.39, "by_element": {"Ga": {"coordination": 3.9, "bond_A": 1.964, "bader_charge_e": 1.66}, "B": {"coordination": 3.9, "bond_A": 1.666, "bader_charge_e": 2.19}, "N": {"coordination": 3.8, "bond_A": 1.937, "bader_charge_e": -1.68}}, "mean_stress_in_the_plane_GPa": 10.3}, "gap_eV": {"r²SCAN+rVV10": 1.99, "HSE06": 2.87}}}, "changes": {"from": "GaN with B on 4.17% of the cation sites, as a (0001) film at 0% biaxial strain", "the barrier to uniform reversal by the layered hexagonal structure, in meV per formula unit": {"r²SCAN+rVV10": -119.7, "r²SCAN": -107.5, "PBEsol": -114.3, "LDA": -124.1, "HSE06": -109.4, "methods_agree_on_the_sign": "yes"}, "the barrier on the lowest free path found, in meV per formula unit": {"r²SCAN+rVV10": -15.3, "r²SCAN": -14.0, "PBEsol": -14.5, "LDA": -15.7, "HSE06": -13.7, "methods_agree_on_the_sign": "yes"}, "the polarisation that reverses by the layered hexagonal structure, in μC/cm²": {"r²SCAN+rVV10": -10.7, "r²SCAN": -10.4, "PBEsol": -10.6, "LDA": -11.1, "methods_agree_on_the_sign": "yes"}}, "r²SCAN+rVV10_structure_at_the_top_by_the_layered_hexagonal_structure": {"cell_A": [[9.736, 0.0, 0.0], [0.0, 11.242, 0.0], [0.0, 0.0, 9.722]], "fractional_positions": {"Ga": "0.9966 0.9994 0.9757; 0.1646 0.2506 0.9741; 0.9966 0.1655 0.2305; 0.1675 0.4124 0.2277; 0.0099 0.9987 0.4652; 0.1744 0.2382 0.4675; 0.0001 0.1665 0.7111; 0.1671 0.4160 0.7134; 0.9999 0.5002 0.9805; 0.1654 0.7483 0.9852; 0.9901 0.6679 0.2264; 0.1702 0.9197 0.2114; 0.0034 0.5012 0.4612; 0.1738 0.7604 0.4556; 0.0034 0.6673 0.7159; 0.1688 0.9170 0.7294; 0.3344 0.9988 0.9726; 0.5025 0.2524 0.9761; 0.3376 0.1613 0.2100; 0.5069 0.4255 0.2265; 0.4931 0.2411 0.4652; 0.3328 0.1643 0.7322; 0.4975 0.4142 0.7155; 0.3330 0.4994 0.9809; 0.5030 0.7462 0.9588; 0.3456 0.6673 0.2245; 0.5052 0.9069 0.2077; 0.3337 0.4999 0.4614; 0.4948 0.7598 0.4839; 0.3298 0.6662 0.7176; 0.4970 0.9204 0.7329; 0.6702 0.0004 0.9740; 0.8329 0.2506 0.9783; 0.6663 0.1667 0.2302; 0.8256 0.4285 0.2242; 0.6545 0.9994 0.4671; 0.8325 0.2542 0.4639; 0.6670 0.1672 0.7107; 0.8354 0.4160 0.7174; 0.6672 0.5023 0.9594; 0.8312 0.7496 0.9622; 0.8262 0.9062 0.2360; 0.6624 0.5053 0.4816; 0.8298 0.7469 0.4802; 0.6656 0.6678 0.7190; 0.8346 0.9183 0.7065", "B": "0.3341 0.9987 0.4691; 0.6659 0.6680 0.2225", "N": "0.9972 0.9942 0.2345; 0.1693 0.2445 0.2301; 0.9978 0.1676 0.4648; 0.1700 0.4107 0.4713; 0.0023 0.9998 0.7064; 0.1680 0.2484 0.7115; 0.9996 0.1654 0.9768; 0.1653 0.4164 0.9697; 0.0022 0.4990 0.2269; 0.1681 0.7516 0.2270; 0.0028 0.6724 0.4571; 0.1981 0.9324 0.4692; 0.0004 0.5013 0.7148; 0.1670 0.7510 0.7136; 0.9977 0.6669 0.9852; 0.1608 0.9145 0.9716; 0.3399 0.9945 0.1858; 0.5010 0.2536 0.2291; 0.3347 0.1337 0.4670; 0.4990 0.4130 0.4625; 0.3322 0.0007 0.7561; 0.4973 0.2483 0.7121; 0.3340 0.1718 0.9752; 0.5027 0.4183 0.9794; 0.3325 0.4989 0.2195; 0.5313 0.7362 0.2232; 0.3355 0.6672 0.4579; 0.4687 0.9304 0.4684; 0.3338 0.5007 0.7229; 0.4927 0.7539 0.7194; 0.3345 0.6678 0.9843; 0.5073 0.9127 0.9722; 0.6645 0.9994 0.2337; 0.8300 0.2560 0.2203; 0.6675 0.1677 0.4721; 0.8307 0.4221 0.4615; 0.6655 0.9988 0.7074; 0.8347 0.2502 0.7219; 0.6662 0.1659 0.9688; 0.8320 0.4183 0.9801; 0.6653 0.5330 0.2246; 0.8019 0.7342 0.2224; 0.6601 0.6721 0.5059; 0.8319 0.9150 0.4646; 0.6660 0.4948 0.7164; 0.8392 0.7522 0.7200; 0.6678 0.6659 0.9355; 0.8330 0.9156 0.9780"}}, "run_times": ["one route's r²SCAN+rVV10 relaxations and elastic bands in our DFT code, with starts and steps from PET-MAD (96 atoms): 372 s on 8 vCPUs (AMD EPYC).", "a search for paths with PET-MAD, and its r²SCAN+rVV10 saddles in our DFT code, 2 runs (96 atoms): 3,627 to 8,031 s each on 8 vCPUs (AMD EPYC).", "r²SCAN+rVV10 single points in our DFT code, with a search for lower electronic states and Bader charges (96 atoms): 456 s on 8 vCPUs (AMD EPYC).", "the phases, bands and saddle relaxed again in r²SCAN, in our DFT code, with steps from PET-MAD (96 atoms): 1,027 s on 8 vCPUs (Intel Xeon).", "r²SCAN single points in our DFT code, with a search for lower electronic states (96 atoms): 125 s on 8 vCPUs (Intel Xeon).", "the phases, bands and saddle relaxed again in PBEsol, in our DFT code, with steps from PET-MAD (96 atoms): 315 s on 8 vCPUs (AMD EPYC).", "PBEsol single points in our DFT code, with a search for lower electronic states (96 atoms): 119 s on 8 vCPUs (Intel Xeon).", "the phases, bands and saddle relaxed again in LDA, in our DFT code, with steps from PET-MAD (96 atoms): 666 s on 8 vCPUs (Intel Xeon).", "LDA single points in our DFT code, with a search for lower electronic states (96 atoms): 54 s on 8 vCPUs (AMD EPYC).", "HSE06 single points in our DFT code, with a search for lower electronic states (96 atoms): 29 s on one H100.", "r²SCAN+rVV10 single points in our DFT code, with a search for lower electronic states and Berry phases (96 atoms): 241 s on 8 vCPUs (Intel Xeon).", "r²SCAN single points in our DFT code, with a search for lower electronic states and Berry phases (96 atoms): 263 s on 8 vCPUs (Intel Xeon).", "PBEsol single points in our DFT code, with a search for lower electronic states and Berry phases (96 atoms): 191 s on 8 vCPUs (Intel Xeon).", "LDA single points in our DFT code, with a search for lower electronic states and Berry phases (96 atoms): 115 s on 8 vCPUs (AMD EPYC)."]}